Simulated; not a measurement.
{"formula": "Mg5Pd4Au", "space_group": "P4/mmm", "property": "optical response and colour of a metal", "method": {"name": "r²SCAN", "program": "dft", "known_error": "In our tests on 21 metals, its reflectance near 633 nm missed the measured one by 4 percentage points in the median, but by 19 to 28 in copper, TiN and AuAl₂, and in an earlier test by 38 in VN."}, "notes": ["The spectrum is that of independent particles, without local fields or spin–orbit coupling. The free electrons' damping isn't calculated, but taken as 0.1 eV. The transitions between bands are smeared by 0.1 eV, and their lifetimes, which would smooth peaks and dips, are left out.", "A reflectance is a flat surface's at normal incidence, and the colour is that of its mirror reflection in daylight. They and ε are means over polarisations. The film is free-standing and has that mean ε, and the sunlight is AM1.5G. The sphere is far smaller than the wavelength, and a value for a range is a mean over photon energy.", "The lowest plasmon is taken as the first energy at which ε₁ rises through zero with an ε₂ under 2, or under 5 if that zero is sharp. The strongest peak of energy loss can lie far higher. Over 8 eV ε₁ often grazes zero, so the plasmon can be many eV wide, and another zero could have counted. Its energy hasn't been tested against measurement."], "structure": {"cell": {"a": 3.128, "c": 16.425}, "sites": [["Mg", "1a", 0, 0, 0], ["Mg", "2g", 0, 0, 0.1959], ["Mg", "2g", 0, 0, 0.3924], ["Pd", "2h", 0.5, 0.5, 0.0973], ["Pd", "2h", 0.5, 0.5, 0.2933], ["Au", "1d", 0.5, 0.5, 0.5]], "relaxed_in": "r²SCAN", "starting_structure": "a calculated one from the Alexandria database"}, "values": {"unscreened_plasma_energy_of_free_electrons_eV": 6.67, "least_unscreened_plasma_energy_over_polarisations_eV": 6.46, "polarisation_of_plasmon_and_onset": "none, as they are those of the mean ε", "lowest_plasmon_eV": 14.02, "interband_onset_eV": null, "reflectance_percent": {"450 nm": 62, "550 nm": 64, "633 nm": 75, "650 nm": 78}, "permittivity_at_633_nm": {"ε1": -11, "ε2": 7.1}, "interband_ε2": {"0.5 eV": 99, "0.75 eV": 42, "1 eV": 19, "1.25 eV": 11, "1.5 eV": 7.1, "2 eV": 6.8, "3 eV": 6.0, "5 eV": 3.4}, "plasmonic_quality_−ε1/ε2_at_633_nm": 1.6, "colour_CIELAB": {"L*": 85, "a*": 6, "b*": 3, "C*": 7}, "sunlight_absorbed_by_an_opaque_piece_percent": 21, "daylight_through_a_10_nm_film_percent": 40, "width_of_hyperbolic_range_eV": 0.0, "absorption_of_a_small_sphere_in_water_um2_per_um3": {"400 to 700 nm": 27, "700 to 1350 nm": 2.1}, "mean_interband_ε2_from_800_to_2500_nm": 29}, "ground_state": {"method": "r²SCAN", "program": "dft", "energy_above_hull_meV_per_atom": 2, "magnetic_order": "none"}, "notes_on_the_results": {"notes": ["The free electrons' plasma energy is 6.67 eV (6.8 across c and 6.5 along c). The mean ε₁ first rises through zero at 6.94 eV, but with an ε₂ of 2.2 that is too damped to count as a plasmon. With such a loss a zero counts only if its width is under a fifth of its energy, and this one's width is 4.57 eV. The lowest zero that is sharp, or has little loss, is the plasmon at 14.02 eV.", "Up to 8 eV, the mean ε₂ of the transitions between bands has a local peak of 9.0 at 2.4 eV. It is already over 1 at 0.3 eV, the lowest energy that is looked at, so no onset is given. A clear window, in which it stays under 1 just above the plasmon, is looked for only where the plasmon lies under 5 eV.", "At 633 nm, depending on the polarisation, it reflects 73% across c and 79% along c, a contrast of 6 points.", "The absorption of a small sphere of it in water has no strong, clear peak between 0.5 and 5 eV, but rises to 115 μm² per μm³ by 5 eV. The sphere's plasmon needs ε₁ near −3.5 and a small ε₂.", "From 6.91 eV to 6.99 eV, ε₁ is negative for one polarisation and positive for another. But to count as hyperbolic it has to be larger in size than ε₂ in both, and no such range is 0.05 eV wide. Within that stretch it comes nearest at 6.96 eV, where ε is 0.05 + 2.2i across c and −0.04 + 2.1i along c."]}, "run_times": {"this_property": ["r²SCAN single point with independent-particle optics (10 atoms, 392 k-points, 144 bands, k·p interpolation between the k-points): 1.9 min on 4 vCPUs (AMD EPYC)."]}}